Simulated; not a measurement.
{"property": "capture of carriers at a defect's level", "host": "silicon", "formula": "Si", "space_group": "Fd-3m", "defect": "Se on a site of Si next to Se on a site of Si", "symbol": "Se_Si–Se_Si", "level": "(+1/0)", "series": ["Capture at the levels of Se_Si–Se_Si in silicon", "Capture at the (+1/0) level of Se_Si in silicon, alone and with a neighbouring defect"], "method": "Every value is calculated by DFT, and not measured, in our plane-wave PAW DFT code. Each is under its method's name: the screened hybrid HSE06; DD-r²SCAN, which is r²SCAN with a share of 1/ε∞ = 0.089 of unscreened exact exchange; the middle-range hybrid HISS; or plain r²SCAN, whose gap is too narrow. The cell has 216 sites, on r²SCAN's lattice, with a shifted 2×2×2 k-mesh and smooth cutoffs centred on 300 eV (HSE06 and HISS) and 450 eV (DD-r²SCAN and r²SCAN). Each charge's start came from a search of many sites, shapes and spins in r²SCAN and HSE06, on an earlier build. HSE06 relaxed those starts. To find two states that a downhill path joins, one charge's structure is then given the other charge and relaxed. Each method relaxed both states at those spins, and followed each along the line through the minima, with closed shells kept unpolarised. Lower electronic states were searched for at both minima's structures, and not at the other points. The points take a looser SCF tolerance than the default, which moved a test's energy by under 0.2 meV. Where the carrier leaves its orbital on the defect, the difference of the two curves is extended as a straight line. Levels have Kumagai and Oba's correction (Phys. Rev. B 89, 195205), and count from that method's own band edges. Cross-sections follow Alkauskas, Yan and Van de Walle (Phys. Rev. B 90, 075202), on each method's anharmonic curves. All take HSE06's electron–phonon coupling with the bands within 26 meV of the edge, uncorrected for the cell's charge, and a point charge's Sommerfeld factor at HSE06's harmonic mean mass. That analysis is by our own code. There is no spin–orbit coupling, dispersion term, vibrational entropy or narrowing of the gap by vibrations.", "lab_check": {"result": "This kind missed most of the marks that were set before it was compared with measurements. Only its levels passed. The figures are HSE06's, mostly for Si, Ge and GaN, and no gate oxide or silicon nitride was checked.", "levels": "Passed in HSE06 and DD-r²SCAN, and missed in the other two. 55 of 57 were found, and missed by 0.13 eV on average (10% of the gap), and by up to 0.67. DD-r²SCAN's missed by 0.13, HISS's by 0.18 and r²SCAN's by 0.28. Differences within a host missed by 0.14 eV, which is 90% of their mean size, though those over 0.2 eV had the right sign in 93% of pairs. The only three in oxides (Ga₂O₃ and ZnO) were all about 0.4 eV too shallow (34 to 71% of their depth). HSE06's gaps of GaN and AlN are 8% too narrow, and the other hybrids' 5 to 16% too wide. Oxides' gaps may be further off.", "relaxation_energies": "Missed. 20 were too large by 0.17 eV on average (53% of the measured mean), as an offset and not a factor, and the other hybrids' were larger still. In GaN about 0.07 eV of that comes from how the measured ones are defined. Changes within a host were good to 28%, and those over 0.1 eV had the right sign in 96% of pairs. Ten phonon energies were 37% too low, largely as they leave out the ions beyond the cell.", "light": "Missed. All 16 energies were too low, by 0.45 eV on average (17%; DD-r²SCAN's missed by 12% and HISS's by 11%) and by up to 1.3 in ZnO, though changes over 0.2 eV within a host all had the right sign. Ten widths in GaN were within 11% on average, but their order was unreliable.", "cross_sections": "Missed badly. 30 of 44 got a value. The 16 that release under three times their relaxation energy were off by a median factor of 10, and by up to 10⁵. The other 14 were off by a median factor of about 6,000, and by up to 10¹⁰ or more, nearly all too low, as were all 7 at attractive centres.", "barriers": "Missed. The cross-sections' own had a value for only 11, which missed by 0.02 eV on average, or as much as their size. Of the 16 classical barriers on the curves, 8 were under 0.1 eV, and the rest were 0.12 to 2.3 eV. So a high barrier or a small cross-section here doesn't show that the real capture is slow."}, "known_error": "A random sample, of 69 levels of 25 defects, was repeated in HSE06 in a cell about twice as large, at one k-point. In gaps over 2 eV the levels moved by 0.3% of the gap on average, the relaxation energies by 1.5% of their mean and the barriers by 5% of theirs. In narrower gaps those were 1.3%, 7% and 27%, the last mostly in a few cases. Cross-sections typically moved under twofold, but at worst by over 10⁵ (in Ge). By the later, fuller set of those repeats, about one in nine distances between the minima, and one in seven Huang–Rhys factors, moved by 10% or more. Searching 26 crossings in all coordinates changed their barriers by about 20% of their mean, and lowered 5 by over 0.1 eV. In a small cell, VASP's HSE06 repeated 172 sums of the two relaxation energies to 0.3% of their mean in the wider gaps, and to 0.5% in the narrower. In one more it ended in another electronic state, and was 55% higher. A barrier that rests on an extended curve is rough. Searching 61 defects again, with three times the random moves, found a lower state at 7 of their 183 stable charges (4%).", "definitions": "Q is the mass-weighted distance along the straight line from the higher charge's minimum (x = 0) to the lower's (x = 1). A charge's relaxation energy is its energy at the other's structure above its own minimum. Its phonon energy is from the cell's curvature along Q about that minimum, and its Huang–Rhys factor counts the phonons in its relaxation. A barrier on the curves is the least classical energy at which the two states meet, with the carrier at its band's edge. Tunnelling or a crossing off the line can make a real activation energy far lower, and a repulsive centre's field adds to it. Marcus's is (released − λ)²/4λ, for the mean relaxation energy λ, where the two are within twofold. A capture is inverted if it releases more than the final charge's relaxation energy. Light's energies are vertical ones, between the level and that band's edge. They're given where they lie in the gap and both charges keep the carrier on the defect, and don't show that it glows. A width is at half height, for a Gaussian. It takes one vibration along the line for all those in the cell, and so is narrower than they would give wherever soft and stiff ones both take part. A cross-section is for direct capture by many phonons alone, into one final structure, and is the coefficient over √(3kT/m), with the density-of-states mass. It leaves out capture through excited or hydrogen-like states, other vibrations, Auger capture and light, so a real one can be far larger. The carrier is taken to be in its band, though many oxides trap holes by themselves. A host's atom between the sites, with an empty site beside it, has sometimes just swung aside by about 1 Å, with its bonds whole. A small v is a vacancy.", "notes_with_values_in_HSE06_unless_they_name_another_method": ["Some of these results are doubtful; see the notes after them."], "band_gap_eV": {"HSE06": 1.14, "DD-r²SCAN": 1.15, "HISS": 1.42, "r²SCAN": 0.77}, "level_above_valence_band_eV": {"HSE06": 1.0, "DD-r²SCAN": 0.95, "HISS": 1.29, "r²SCAN": 0.65}, "distance_between_the_minima_u½Å": {"HSE06": 0.48, "DD-r²SCAN": 0.49, "HISS": 0.44, "r²SCAN": 0.44}, "longest_move_of_an_atom_Å": {"HSE06": 0.02, "DD-r²SCAN": 0.02, "HISS": 0.02, "r²SCAN": 0.02}, "states": [{"charge": 1, "net_spin_μB": 1, "structure_in_HSE06": "One Se lies 0.39 Å from a 4-fold site of Si, with 3 Si at 2.40 Å. One Se lies 0.40 Å from a 4-fold site of Si, with 3 Si at 2.40 Å. Those two atoms are 3.15 Å apart.", "relaxation_energy_eV": {"HSE06": 0.02, "DD-r²SCAN": 0.02, "HISS": 0.01, "r²SCAN": 0.01}, "phonon_energy_meV": {"HSE06": 24, "DD-r²SCAN": 24, "HISS": 25, "r²SCAN": 24}, "Huang_Rhys_factor": {"HSE06": 0.65, "DD-r²SCAN": 0.68, "HISS": 0.58, "r²SCAN": 0.56}}, {"charge": 0, "net_spin_μB": 0, "structure_in_HSE06": "One Se lies 0.40 Å from a 4-fold site of Si, with 3 Si at 2.41 Å. One Se lies 0.41 Å from a 4-fold site of Si, with 3 Si at 2.41 Å. Those two atoms are 3.16 Å apart.", "relaxation_energy_eV": {"HSE06": 0.01, "DD-r²SCAN": 0.02, "HISS": 0.01, "r²SCAN": 0.01}, "phonon_energy_meV": {"HSE06": 23, "DD-r²SCAN": 24, "HISS": 25, "r²SCAN": 23}, "Huang_Rhys_factor": {"HSE06": 0.63, "DD-r²SCAN": 0.66, "HISS": 0.56, "r²SCAN": 0.54}}], "electron_capture": {"reaction": "Se_Si–Se_Si(+1) + e⁻ → Se_Si–Se_Si(0)", "centre": "attractive", "energy_released_eV": {"HSE06": 0.14, "DD-r²SCAN": 0.2, "HISS": 0.13, "r²SCAN": 0.12}, "barrier_rests_on_an_extended_curve_in": "HSE06, DD-r²SCAN, HISS and r²SCAN", "barrier_on_the_curves_eV": {"HSE06": 0.38, "DD-r²SCAN": 0.79, "HISS": 0.36, "r²SCAN": 0.33}, "Marcus's_barrier_eV": {"HSE06": 0.24, "DD-r²SCAN": 0.52, "HISS": 0.23, "r²SCAN": 0.22}, "emitted_light_eV": {"HSE06": 0.12, "DD-r²SCAN": 0.18, "HISS": 0.12, "r²SCAN": 0.11}, "its_width_at_0_K_eV": {"HSE06": 0.04, "DD-r²SCAN": 0.04, "HISS": 0.04, "r²SCAN": 0.04}, "absorbed_light_that_frees_the_carrier_eV": {"HSE06": 0.15, "DD-r²SCAN": 0.21, "HISS": 0.14, "r²SCAN": 0.13}, "doubts_on_the_cross_section": "In HSE06 the capture releases over three times its relaxation energy, where one vibration gives far too little, and other routes usually take over. An attractive centre often captures much faster through its hydrogen-like states.", "direct_multiphonon_cross_section_at_300_K_cm²": {"HSE06": 8.5e-16, "DD-r²SCAN": 8.9e-18, "HISS": 1.3e-15, "r²SCAN": 1.7e-15}, "its_range_among_the_hybrids_in_decades": 2.2, "in_HSE06": {"coupling_eV_per_u½Å": 0.028, "coupling_taken_at": "Se_Si–Se_Si(+1)", "Sommerfeld_factor_at_300_K": 7.4, "coefficient_at_300_K_cm³_per_s": 1.8e-08, "cross_section_cm²": {"150 K": 4.8e-16, "450 K": 1.5e-15}, "its_activation_energy_near_300_K_eV": 0.03}}, "hole_capture": {"reaction": "Se_Si–Se_Si(0) + h⁺ → Se_Si–Se_Si(+1)", "centre": "neutral", "energy_released_eV": {"HSE06": 1.0, "DD-r²SCAN": 0.95, "HISS": 1.29, "r²SCAN": 0.65}, "barrier_on_the_curves_eV": {"HSE06": "over 2.5", "DD-r²SCAN": "over 2.5", "HISS": "over 2.5", "r²SCAN": "over 2.5"}, "Marcus's_barrier_eV": {"HSE06": "over 2.5", "DD-r²SCAN": "over 2.5", "HISS": "over 2.5", "r²SCAN": "over 2.5"}, "emitted_light_eV": {"HSE06": 0.99, "DD-r²SCAN": 0.93, "HISS": 1.27, "r²SCAN": 0.64}, "its_width_at_0_K_eV": {"HSE06": 0.05, "DD-r²SCAN": 0.05, "HISS": 0.05, "r²SCAN": 0.04}, "absorbed_light_that_frees_the_carrier_eV": {"HSE06": 1.02, "DD-r²SCAN": 0.97, "HISS": 1.3, "r²SCAN": 0.67}, "doubts_on_the_cross_section": "In HSE06 the capture releases over three times its relaxation energy, where one vibration gives far too little, and other routes usually take over.", "direct_multiphonon_cross_section_at_300_K_cm²": {"HSE06": "under 1e-24", "DD-r²SCAN": "under 1e-24", "HISS": "under 1e-24", "r²SCAN": "under 1e-24"}, "in_HSE06": {"coupling_eV_per_u½Å": 0.0055, "coupling_taken_at": "Se_Si–Se_Si(+1)", "Sommerfeld_factor_at_300_K": 1.0}}, "agreement_between_methods": {"the_level_lies": {"in the gap's upper half": "HSE06, DD-r²SCAN, HISS and r²SCAN"}, "the_lower_barrier_on_the_curves_is": {"the electron's": "HSE06, DD-r²SCAN, HISS and r²SCAN"}, "the_electron's_capture_is": {"inverted": "HSE06, DD-r²SCAN, HISS and r²SCAN"}, "the_hole's_capture_is": {"inverted": "HSE06, DD-r²SCAN, HISS and r²SCAN"}, "range_of_λ_among_the_hybrids_as_percent_of_its_mean": 12}, "atoms_in_HSE06": {"orbital_that_takes_the_carrier": "By Löwdin's projections at x = 0.5 and one k-point, which can make like atoms differ, it has 6% on Si5 (mostly p), 6% on Si3 (mostly p), 6% on Si6 (mostly p) and 6% on Si1 (mostly p), and 24% on the half of the atoms that is furthest from the defect.", "bonds_and_near_distances_that_change_most_Å_from_+1_to_0": ["Si3–Si12 2.350 → 2.341", "Si5–Si10 2.350 → 2.341", "Si4–Si8 2.351 → 2.341", "Si4–Si11 2.350 → 2.341", "Si5–Si9 2.350 → 2.341", "Si7–Si6 2.351 → 2.341"], "columns": "atom | place at x = 0, in Å from the defect's middle | move to x = 1, in Å | moments at x = 0 and 1, in μB", "nearest_atoms": ["Se1 | -0.91 0.91 0.91 | 0.00 0.00 0.00 | 0.03 0.00", "Se2 | 0.91 -0.91 -0.91 | 0.01 -0.01 -0.01 | 0.03 0.00", "Si1 | 0.70 2.17 2.17 | 0.02 0.00 0.00 | 0.05 0.00", "Si2 | -2.17 2.17 -0.70 | 0.00 0.00 -0.02 | 0.05 0.00", "Si3 | -0.70 -2.17 -2.17 | -0.02 0.00 0.00 | 0.05 0.00", "Si4 | 2.17 -2.17 0.70 | 0.00 0.00 0.02 | 0.05 0.00", "Si5 | 2.17 0.70 -2.17 | 0.00 0.02 0.00 | 0.05 0.00", "Si6 | -2.17 -0.70 2.17 | 0.00 -0.02 0.00 | 0.05 0.00", "Si7 | -3.40 -2.02 0.67 | 0.00 -0.01 0.00 | 0.01 0.00", "Si8 | 3.40 -0.67 2.03 | 0.00 0.00 0.01 | 0.01 0.00", "Si9 | 0.67 2.03 -3.40 | 0.00 0.01 0.00 | 0.01 0.00", "Si10 | 3.40 2.03 -0.67 | 0.00 0.01 0.00 | 0.01 0.00", "Si11 | 0.67 -3.40 2.03 | 0.00 0.00 0.01 | 0.01 0.00", "Si12 | -2.03 -3.40 -0.67 | -0.01 0.00 0.00 | 0.01 0.00"]}, "curves_in_HSE06": {"columns": "x | Q in u½Å | the cell's energy in eV above its own minimum, of Se_Si–Se_Si(+1) | of Se_Si–Se_Si(0). Brackets mark a point that the curve leaves out, as one charge's electrons are changing their state there or before it, and a dash one that wasn't obtained.", "points": ["-13.22 | -6.34 | 2.594 | –", "-9.65 | -4.63 | 1.397 | (1.584)", "-6.26 | -3.00 | 0.595 | (0.746)", "-3.00 | -1.44 | 0.138 | 0.231", "0.00 | 0.00 | 0.000 | 0.015", "0.50 | 0.24 | 0.004 | 0.004", "1.00 | 0.48 | 0.016 | 0.000", "4.08 | 1.96 | 0.261 | 0.142", "7.31 | 3.50 | 0.838 | 0.605", "10.56 | 5.06 | 1.752 | 1.404", "13.95 | 6.69 | 3.062 | 2.603"]}, "host_crystal": {"primitive_cell_Å": ["0.0000 2.7221 -2.7221", "-2.7221 -2.7221 0.0000", "0.0000 2.7221 2.7221"], "supercell_matrix": [[-3, -6, -3], [-3, 0, 3], [-3, 0, -3]], "nearest_image_Å": 16.3, "means_over_directions_in_HSE06": {"optical_permittivity": 11.22, "static_permittivity": 11.2}, "masses_of_one_band_and_valley_in_HSE06": {"electron": {"density_of_states": 0.32, "harmonic_mean": 0.26}, "hole": {"density_of_states": 0.57, "harmonic_mean": 0.22}}}, "notes_on_the_results": {"notes_with_values_in_HSE06_unless_they_name_another_method": ["In HSE06, HISS and r²SCAN the carrier's orbital reaches across much of the cell, so its values may depend on the cell's size."]}, "run_times": ["HSE06 relaxation and search for lower electronic states in our DFT code, 3 runs (216 atoms): 29 to 45 s each on one H100.", "HSE06 in our DFT code: both charges' relaxations, the points of both curves, and the searches for lower electronic states (216 atoms): 267 s on one H100.", "HSE06 relaxation of the perfect supercell, and band edges in the primitive cell, in our DFT code (216 atoms): 23 s on one H200.", "HSE06 electron–phonon couplings with the band edges in our DFT code (216 atoms): 254 s on one H100.", "DD-r²SCAN in our DFT code: both charges' relaxations, the points of both curves, and the searches for lower electronic states (216 atoms): 657 s on one H100.", "DD-r²SCAN relaxation of the perfect supercell, and band edges in the primitive cell, in our DFT code (216 atoms): 22 s on one H200.", "HISS in our DFT code: both charges' relaxations, the points of both curves, and the searches for lower electronic states (216 atoms): 247 s on one H100.", "HISS relaxation of the perfect supercell, and band edges in the primitive cell, in our DFT code (216 atoms): 29 s on one H100.", "r²SCAN in our DFT code: both charges' relaxations, the points of both curves, and the searches for lower electronic states (216 atoms): 6,448 s on 32 vCPUs (Intel Xeon).", "r²SCAN relaxation of the perfect supercell, and band edges in the primitive cell, in our DFT code (216 atoms): 46 s on 32 vCPUs (AMD EPYC)."]}